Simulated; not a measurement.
{"material": "amorphous Zr₆₁Ta₂₅Cu₁₄", "family": "amorphous metals", "design": {"base": "Zr", "second": "Ta", "second_percent": 25, "third": "Cu", "third_percent": 14, "fourth": null, "fourth_percent": 0}, "nominal_atomic_percent": {"Cu": 14.0, "Ta": 25.0, "Zr": 61.0}, "method": "One cell of this glass, which learned potentials quenched from the melt and DFT then relaxed. One cell's values scatter about the glass's. So fast a quench leaves more disorder than a real glass has, and the composition may really crystallise or unmix. VASP then calculated the cells in r²SCAN at one k-point, without spin. A cell counts as relaxed if no force is over 0.15 eV/Å. For the moduli, our DFT code relaxed the atoms of this cell further, to a tolerance of 0.01 eV/Å, in r²SCAN at one k-point, at VASP's volume and with spin treated as in VASP. No atom moved by more than 0.08 Å. Our DFT code then relaxed the atoms again under each of six strains, at ±1%. A cell gives no moduli if an atom then moves by over 0.15 Å. One k-point is coarse for a metal, so a finer mesh could move the moduli either way. The moduli are Voigt's averages, an upper bound. Neighbours are counted within the mean of their solid-angle shells, and their means are over the atoms. The mean bond length averages each kind of bond's median. The formation energy is from the elements' crystals and molecules, whose runs had their own cutoff and k-meshes, with no correction.", "check_against_measurements": {"summary": "Against measurements on amorphous metals, this method's mean error, and its root-mean-square error in a change, were: density 3% high and 9% (31 cases); Young's modulus 9% low and 17% (58 cases, and 2 with no value). Over amorphous materials of all sorts, they were 1% high and 2% for 50 bond lengths, and 1% high and 13% for 53 coordination numbers. No formation energy or thermal conductivity was compared. Magnetisations were compared almost only for alloys rich in Fe, Co and Ni. The spins start parallel, so a dilute alloy can keep a moment here and really be no ferromagnet, as Co₄₅Y₅₅ did, with 0.12 T. Moduli for which DFT relaxed the atoms under strain, as here, weren't compared with measurements. In those that were, a learned potential proposed how the atoms shift, which relaxes them less fully, and so gives stiffer values. So this record's method is probably further below measured moduli, on average, than that comparison shows.", "properties": {"density": {"bar": "missed, with an error in a change of 9%, against a bar of 5.5% and 80% for predicting no change", "least_change_taken_as_resolved": "10%"}, "Young's modulus": {"bar": "unchecked", "least_change_taken_as_resolved": "22%"}}}, "atoms_in_the_cell": {"Cu": 14, "Ta": 24, "Zr": 60}, "density_g_per_cm3": 8.899, "youngs_modulus_gpa": 68.912, "mean_coordination": 12.388, "mean_bond_length_angstrom": 3.077, "formation_energy_ev_per_atom": 0.117, "bulk_modulus_gpa": 110.716, "shear_modulus_gpa": 24.677, "failures": [], "structure_from_the_learned_potential": {"cubic_cell_side_angstrom": 12.616, "positions_angstrom": {"Cu": [[2.57, 10.317, 7.683], [9.04, 3.046, 11.365], [3.742, 2.44, 7.168], [1.617, 2.758, 11.211], [4.553, 7.691, 4.684], [3.675, 3.099, 9.85], [11.725, 12.071, 9.258], [7.784, 10.831, 3.898], [0.517, 3.228, 9.137], [3.189, 6.644, 12.549], [8.394, 10.365, 10.842], [6.546, 11.185, 9.059], [10.698, 9.895, 8.955], [6.396, 9.854, 12.53]], "Ta": [[8.736, 4.764, 0.665], [4.89, 1.641, 1.279], [5.703, 4.317, 8.001], [12.265, 11.001, 4.451], [11.932, 5.032, 7.346], [2.734, 3.754, 2.904], [4.2, 6.08, 2.477], [2.061, 11.564, 2.942], [4.607, 6.704, 7.41], [8.984, 1.368, 6.419], [1.818, 6.878, 3.501], [11.057, 1.563, 1.107], [8.104, 9.45, 8.013], [12.255, 7.709, 9.479], [8.825, 4.231, 7.047], [9.288, 7.924, 10.058], [0.444, 9.226, 2.389], [9.937, 5.712, 5.04], [1.856, 10.856, 0.221], [10.972, 3.002, 5.534], [4.296, 12.388, 6.895], [7.435, 6.72, 8.03], [0.002, 9.915, 7.15], [3.959, 9.135, 11.942]], "Zr": [[4.102, 11.036, 9.807], [1.837, 12.242, 5.865], [0.31, 1.518, 3.721], [7.757, 8.405, 5.387], [10.802, 2.289, 8.68], [3.718, 4.781, 5.285], [8.068, 1.889, 1.117], [5.36, 1.137, 8.971], [1.012, 5.11, 1.196], [4.705, 11.506, 1.369], [0.145, 0.477, 11.418], [6.117, 3.051, 11.579], [2.253, 9.327, 5.026], [6.584, 5.648, 5.284], [3.576, 3.928, 0.12], [7.028, 11.828, 6.439], [9.09, 12.174, 8.762], [6.37, 8.873, 2.586], [4.755, 10.906, 4.388], [3.345, 8.863, 2.031], [5.949, 6.54, 0.371], [10.354, 5.205, 9.568], [1.031, 8.08, 12.292], [3.68, 1.374, 4.141], [11.859, 11.708, 1.539], [7.652, 5.513, 10.669], [6.728, 0.651, 3.513], [6.203, 8.467, 10.15], [9.941, 9.437, 2.866], [7.868, 2.478, 9.079], [1.459, 7.213, 6.85], [8.51, 11.44, 1.194], [10.276, 7.562, 7.322], [11.584, 3.458, 11.901], [11.931, 8.056, 4.925], [8.103, 6.382, 2.771], [1.198, 2.713, 6.419], [1.684, 1.515, 1.191], [8.439, 3.351, 4.02], [5.133, 9.371, 7.065], [6.616, 12.461, 11.571], [11.804, 0.307, 6.717], [10.984, 6.544, 12.049], [9.76, 0.42, 11.446], [11.051, 9.819, 11.831], [10.897, 3.943, 2.493], [3.525, 0.676, 11.61], [1.998, 0.828, 8.847], [0.353, 4.946, 4.621], [2.875, 8.05, 9.431], [2.56, 4.825, 8.167], [9.896, 0.436, 3.711], [9.855, 10.65, 5.994], [4.629, 5.733, 10.298], [6.189, 2.428, 6.027], [8.484, 8.171, 0.272], [1.014, 10.379, 9.995], [11.284, 6.792, 2.348], [5.884, 3.852, 2.573], [1.041, 5.42, 10.634]]}}, "structure_relaxed_by_dft": {"cubic_cell_side_angstrom": 12.594, "positions_angstrom": {"Cu": [[2.645, 10.324, 7.525], [8.962, 2.795, 11.393], [3.773, 2.428, 7.088], [1.538, 2.588, 11.147], [4.483, 7.789, 4.647], [3.557, 3.012, 9.808], [11.795, 11.997, 9.138], [7.656, 10.782, 4.058], [0.532, 3.171, 9.067], [3.291, 6.558, 12.479], [8.467, 10.326, 10.807], [6.673, 11.162, 9.221], [10.686, 9.849, 8.999], [6.48, 9.89, 12.354]], "Ta": [[8.872, 4.738, 0.584], [4.87, 1.562, 1.29], [5.627, 4.23, 7.993], [12.185, 10.993, 4.368], [11.988, 5.173, 7.379], [2.683, 3.8, 2.892], [4.196, 6.098, 2.418], [1.99, 11.524, 2.71], [4.663, 6.697, 7.324], [8.978, 1.5, 6.469], [1.86, 6.863, 3.611], [10.817, 1.541, 1.167], [8.099, 9.376, 8.088], [12.315, 7.574, 9.47], [8.802, 4.285, 7.065], [9.267, 7.858, 10.192], [0.258, 9.121, 2.265], [9.921, 5.843, 5.146], [1.704, 10.715, 0.099], [10.993, 3.13, 5.598], [4.311, 12.429, 6.67], [7.453, 6.67, 8.017], [0.005, 10.082, 7.08], [3.993, 9.044, 11.935]], "Zr": [[4.193, 10.961, 9.73], [1.849, 12.269, 5.669], [0.273, 1.543, 3.738], [7.802, 8.299, 5.427], [10.766, 2.245, 8.793], [3.685, 4.803, 5.275], [7.918, 1.959, 1.193], [5.31, 1.077, 8.89], [1.013, 5.255, 1.274], [4.712, 11.37, 1.206], [0.036, 0.365, 11.378], [6.004, 3.057, 11.532], [2.165, 9.406, 4.873], [6.5, 5.697, 5.128], [3.474, 3.841, 0.14], [7.038, 11.865, 6.603], [9.179, 12.199, 8.736], [6.332, 8.799, 2.505], [4.742, 10.932, 4.191], [3.245, 8.83, 1.993], [6.13, 6.516, 0.235], [10.419, 5.149, 9.633], [1.11, 7.958, 12.204], [3.588, 1.442, 4.074], [11.667, 11.694, 1.563], [7.693, 5.367, 10.545], [6.678, 0.746, 3.684], [6.204, 8.363, 10.112], [9.864, 9.369, 3.046], [7.826, 2.477, 9.069], [1.523, 7.403, 6.902], [8.216, 11.536, 1.439], [10.316, 7.633, 7.432], [11.499, 3.405, 11.966], [11.906, 8.086, 4.993], [8.083, 6.368, 2.712], [1.267, 2.656, 6.427], [1.504, 1.576, 1.183], [8.497, 3.528, 4.018], [5.179, 9.423, 6.987], [6.592, 12.581, 11.519], [11.783, 0.416, 6.63], [11.052, 6.528, 12.155], [9.695, 0.149, 11.561], [11.25, 9.838, 11.724], [11.006, 3.899, 2.536], [3.42, 0.547, 11.593], [1.986, 0.691, 8.782], [0.468, 4.984, 4.768], [2.989, 7.995, 9.469], [2.545, 4.878, 8.117], [9.825, 0.544, 3.793], [9.825, 10.681, 6.006], [4.617, 5.655, 10.259], [6.268, 2.598, 5.892], [8.644, 8.41, 0.403], [1.138, 10.273, 9.863], [11.199, 6.664, 2.513], [5.823, 3.848, 2.561], [1.05, 5.297, 10.667]]}}, "run_times": ["tight r²SCAN relaxation in our DFT code, 6 runs (98 to 102 atoms): 63 to 129 s each on 16 vCPUs (AMD EPYC).", "r²SCAN relaxations in our DFT code at a strain of each sign, 30 runs (98 to 102 atoms): 94 to 359 s each on 16 vCPUs (AMD EPYC, Intel Xeon)."]}